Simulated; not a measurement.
{"step": "C2H5* → CH3* + CH2*", "face": "η₂-CuAl(001)", "about": "Part of a network of reactions for the thermal atomic layer deposition of CuAl on itself. The slab was cut from the crystal at rev-vdW-DF2's lattice (a = 12.064, b = 4.085, c = 6.914 Å), and is 11.3 Å thick, with its lowest 70% of atoms held and Al and Cu outermost. That cell is monoclinic, with β = 124.9°. In rev-vdW-DF2 it had the lowest surface energy of 43 endings of 6 low-index faces that aren't polar, each in its smallest cell, at chemical potentials midway between those of the film's equilibria with its two neighbouring solids. In rev-vdW-DF2's tests of this slab with Cl, CO and an adatom, a finer k-mesh than the energies' moved an energy of adsorption by up to 0.02 eV (1.6%), a wider cell (where the site was the same) by 0.01 eV (1.1%), and more held layers by 0.05 eV (3.6%), where the percentages are of those energies' mean size. The film is taken to be this form of the crystal, though it may grow in another, or be amorphous.", "method": "Plane-wave PAW DFT in our DFT code. rev-vdW-DF2 made the structures and vibrations, from starts that learned potentials proposed, and r²SCAN+rVV10, optB88-vdW and RPBE are single points on those structures. optB88-vdW is close kin to rev-vdW-DF2, so their agreement shows little, and RPBE has no dispersion, so it binds large fragments too weakly. A star marks what is adsorbed. Each fragment is alone in its cell on a clean face, where a film that grows is crowded and rough. Energies are electronic, with no zero-point energy unless they say so. The slab is Al60Cu55, with its lowest 80 atoms held, in a cell of 1.23 nm² by 27.5 Å, with a dipole correction. Its k-mesh is 2×2 shifted for structures and 3×3 shifted for energies, which are extrapolated from a Gaussian smearing of 0.2 eV. Each energy had a search for lower electronic states. rev-vdW-DF2's also tested for a magnet, and the other methods have spin only where it found one. Wavenumbers are with the slab held still, so by the reduced mass the stretch of a bond to one of its atoms is too low, by up to about half where that atom is much the lighter. Reactants and products are each at their lowest found, and apart, from runs that aren't among those timed here. Atoms count as bonded within 1.22 times the sum of their covalent radii plus 0.1 Å, and hollows of different stacking aren't told apart.", "search": "The learned potential PET-MAD began 18 scans and 40 guesses with the bonds half made, and refined the lowest, which it also tried at 24 other places. Another learned potential climbed from 32 copies of the lowest tops. DFT tried 3 of the lowest paths, and a lower one may exist. Moves between sites and conformers are taken to be faster than the step. One calculator jumped between all these structures, which is the likely cause of any warning on its trajectory's energy.", "known_errors": ["Against 15 barriers of small molecules on Ru, Rh, Ir and NiAl, derived from measurements (three are those of functionals that match molecular beams, one of them RPBE), the mean absolute error was 0.41 eV (46% of the mean size) in rev-vdW-DF2, 0.50 (55%) in r²SCAN+rVV10, 0.35 (39%) in optB88-vdW and 0.16 (18%) in RPBE. On average rev-vdW-DF2 put the 7 from the gas 0.56 eV (77%) too low, the 5 splittings on the surface 0.29 eV (31%) too low and the 3 recombinations 0.28 eV (22%) too high. In rev-vdW-DF2, 29 differences between them of over 0.2 eV (0.87 on average) were 58% off, and 86% had the right sign. So rev-vdW-DF2 missed our pass mark (0.2 eV and 25%, with differences under 50% off and 85% right in sign). RPBE met it. Trends between faces are barely tested. No measured case had a halogen, a precursor or a large ligand, or was on Mo or a silicide.", "A random 162 steps were searched again on PET-MAD alone, about three times as hard and from another seed. In rev-vdW-DF2 its top was over 0.1 eV lower (about 14% of a typical barrier) in 24, and that much higher in 11. Only 10 of the lower ones were converged saddles that lead to the products, and those were at most 0.5 eV lower.", "As a test of the program alone, VASP made r²SCAN+rVV10 single points on the same structures for 1099 steps of smaller fragments without spin. Its barriers differed from our DFT code's by a mean 0.004 eV (0.6% of their mean size), and by at most 0.03."], "outcome": "The top is a saddle that was converged on DFT's forces, with a negative curvature along its mode. DFT relaxations from its two sides gave the structures before and after it. Those could stop at 0.05 eV/Å, so either may be a shelf and no true minimum.", "top_above_the_reactants_eV": {"rev-vdW-DF2": 2.33, "r²SCAN+rVV10": 2.35, "optB88-vdW": 2.36, "RPBE": 2.41, "range": "0.08 eV, 3% of their mean size (0.03 eV without RPBE)"}, "reaction_energy_eV": {"rev-vdW-DF2": 0.05, "r²SCAN+rVV10": 0.14, "optB88-vdW": -0.07, "RPBE": 0.08, "range": "0.21 eV, of values near zero (0.21 eV without RPBE)", "signs": "differ"}, "rates": {"about": "By transition-state theory, at kT/h over the highest in free energy of the top and the two sides, with no tunnelling, diffusion or count of equivalent paths. Where two fragments meet, a constant is per site, and is to be multiplied by both coverages. The adsorbate's atoms vibrate harmonically on a rigid slab, with imaginary modes and those under 50 cm⁻¹ raised to that, which understates the entropy of what is loosely bound.", "°C": [200, 300, 400], "forward": {"rev-vdW-DF2_zero_point_change_to_the_top_eV": -0.11, "rev-vdW-DF2_prefactor_over_the_top_at_300_°C_per_s": "4.2e+12", "log10_rate_constant_per_s": {"rev-vdW-DF2": [-11.0, -6.8, -3.9], "r²SCAN+rVV10": [-11.4, -7.1, -4.1], "optB88-vdW": [-11.4, -7.2, -4.2], "RPBE": [-12.0, -7.6, -4.5], "range": [1.0, 0.8, 0.6], "range_without_RPBE": [0.4, 0.4, 0.3]}}, "backward": {"rev-vdW-DF2_zero_point_change_to_the_top_eV": 0.0, "rev-vdW-DF2_prefactor_over_the_top_at_300_°C_per_s": "4.2e+12", "log10_rate_constant_per_s": {"rev-vdW-DF2": [-11.7, -7.4, -4.4], "r²SCAN+rVV10": [-11.0, -6.8, -3.9], "optB88-vdW": [-13.3, -8.8, -5.6], "RPBE": [-12.3, -7.9, -4.8], "range": [2.3, 2.0, 1.7], "range_without_RPBE": [2.3, 2.0, 1.7]}}}, "in_rev-vdW-DF2": {"apart": {"C2H5*": "C to 1 Al", "CH2*": "C to 2 Al", "CH3*": "C to 1 Al"}, "along_the_path": {"before": {"eV_against_the_top_on_the_structures_mesh": -2.27, "parting_C1–C4_Å": 1.52, "bonded": "C to 1 Al"}, "top": {"eV_against_the_top_on_the_structures_mesh": 0.0, "parting_C1–C4_Å": 2.25, "bonded": "C to 1 Al and 1 Cu; C to 1 Al"}, "after": {"eV_against_the_top_on_the_structures_mesh": -1.59, "parting_C1–C4_Å": 3.46, "bonded": "C to 1 Al and 1 Cu; C to 1 Al"}}, "at_the_top": {"bonds_to_the_slab_Å": {"C1–Cu(s)": [2.03], "C1–Al(s)": [2.08], "C4–Al(s)": [2.17]}, "own_bonds_Å": {"C1–H2": 1.1, "C1–H3": 1.1, "C4–H5": 1.09, "C4–H6": 1.09, "C4–H7": 1.1}, "bader_charge_e": -0.94, "bader_charges_e": {"C1": -0.62, "H2": 0.04, "H3": 0.0, "C4": -0.43, "H5": 0.03, "H6": 0.03, "H7": 0.01}, "work_function_eV": {"clean": 4.09, "with_it": 3.88}, "d_band_centre_of_the_bonded_atoms_when_clean_eV": -3.45, "largest_move_of_a_slab_atom_Å": 0.33, "wavenumbers_cm-1": "432i 105 120 153 174 325 442 575 605 700 819 923 1101 1315 1355 1397 2907 2951 3034 3038 3086", "structure_Å": "C1 0.00 0.00 1.64; H2 -0.35 -0.53 2.54; H3 0.05 1.08 1.83; C4 2.10 -0.30 2.40; H5 2.17 -1.31 2.80; H6 1.76 0.42 3.15; H7 3.08 0.04 2.02; Cu(s) -0.99 -0.76 0.04; Al(s) 1.51 -0.57 0.32"}}, "run_times": ["a search for a fragment's poses with the learned potential PET-MAD (122 atoms): 212 s on 16 vCPUs (AMD EPYC).", "a search for a step's saddles with the learned potential PET-MAD (122 atoms): 756 s on 16 vCPUs (Intel Xeon).", "rev-vdW-DF2 search for a saddle and its ends in our DFT code, with the learned potential PET-MAD choosing the steps, 2 runs (122 atoms): 658 to 2,960 s each on 16 vCPUs (AMD EPYC, Intel Xeon).", "rev-vdW-DF2 relaxation of a slab in our DFT code (115 atoms): 109 s on 16 vCPUs (Intel Xeon).", "rev-vdW-DF2 single point on a slab in our DFT code, with a search for lower electronic states, 3 runs (115 to 122 atoms): 61 to 806 s each on 16 vCPUs (Intel Xeon).", "r²SCAN+rVV10 single point on a slab in our DFT code, with a search for lower electronic states, 2 runs (115 to 122 atoms): 171 to 256 s each on 16 vCPUs (AMD EPYC).", "optB88-vdW single point on a slab in our DFT code, with a search for lower electronic states, 2 runs (115 to 122 atoms): 203 to 266 s each on 16 vCPUs (Intel Xeon).", "RPBE single point on a slab in our DFT code, with a search for lower electronic states, 2 runs (115 to 122 atoms): 43 to 50 s each on 16 vCPUs (AMD EPYC).", "searches for saddles and their ends with a learned potential, and not DFT (122 atoms): 10 s on one shared H100.", "rev-vdW-DF2 force constants of an adsorbate by finite differences in our DFT code, 2 runs (122 atoms): 561 to 1,071 s each on 16 vCPUs (Intel Xeon)."]}